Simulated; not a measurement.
{"formula": "ScHf4NbSi4", "space_group": "P4/m", "property": "magnetic ground state among collinear orders", "method": {"name": "r²SCAN", "program": "dft", "known_error": "On metals with no moment on V to Ni or in an f shell in our tests, it told rightly whether a magnet has a net moment or is an antiferromagnet in 4 of 7, gave moments to 7 of 18 that have no magnetic order, and made weak magnets' moments several times too large. Its competing phases and elements may have used any of our builds. Put on one zero, their energies agreed within 0.13 meV per atom in nine of ten, but about one magnetic run in fifty ended in another state."}, "notes": ["The moments are spins alone, and a site's is that within a sphere whose radius is about 0.4 of its atom's shortest bond.", "The values with spin–orbit coupling rest on a further run, with no atom moved and the spins started along c. All the others leave it out.", "The polarisation is averaged over about 0.1 eV."], "caution": "Some of these results are doubtful; see the notes after them.", "structure": {"cell": {"a": 6.917, "c": 3.702}, "sites": [["Sc", "1a", 0, 0, 0], ["Hf", "4k", 0.182, 0.3343, 0.5], ["Nb", "1c", 0.5, 0.5, 0], ["Si", "4j", 0.1241, 0.6241, 0]], "relaxed_in": "r²SCAN", "starting_structure": "a calculated one, made by putting other elements into a structure from the Materials Project or the Crystallography Open Database and relaxing it with the learned potential PET-OMat"}, "values": {"magnetic_order": "ferromagnetic", "kind_of_order_is_decided_in_this_method": true, "net_moment_μB_per_formula_unit": 0.73, "magnetisation_T": 0.048, "site_moments_μB": {"Sc": 0.15, "Hf": 0.05}, "spin_polarisation_at_fermi_level_percent": 6, "with_spin_orbit": {"net_spin_moment_μB_per_formula_unit": 0.41}, "without_it_on_the_same_k_points": {"net_spin_moment_μB_per_formula_unit": 0.72}, "list_of_orders": [{"order": "parallel spins", "energy_meV_per_magnetic_atom": 0}, {"order": "no moments", "energy_meV_per_magnetic_atom": 11.3}]}, "ground_state": {"method": "r²SCAN", "program": "dft", "energy_above_hull_meV_per_atom": 30}, "notes_on_the_results": {"notes": ["By their coarse meshes of k-points, the list's energies can be several meV off.", "DFT often gives a metal weak moments that the real one lacks, so this one's may not be real.", "This is the lowest state found from seven collinear starts. The list's distances and energies, per Sc, are from rougher runs with fewer k-points, on the structure relaxed from parallel spins. With the full k-points, and relaxed only where that promised a gain, the best other state lies 6.4 meV per Sc higher. Most of the moment lies outside the spheres of the atoms that count as magnetic, so these energies aren't couplings between those atoms' spins."]}}